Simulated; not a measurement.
{"formula": "Na2V3Br8", "space_group": "R-3m", "property": "band gap", "method": {"name": "HSE06, without phonons or spin–orbit coupling", "program": "dft", "known_error": "In our tests on 44 magnetic insulators of 3d metals, HSE06 missed the measured gap, mostly an edge of absorption, by 0.7 eV on average, and was usually too wide."}, "notes": ["Whether the gap is direct is judged in the zone of the magnetic cell, which is twice as large as the crystal's primitive cell and folds its bands.", "Excitations within a partly filled d shell can absorb light far below this gap.", "The remaining notes are on the crystal's structure and ground state.", "r²SCAN+U+rVV10 can choose the wrong magnetic order, or give one to a crystal that really has none."], "caution": "The crystal's structure or ground state is in some doubt; see the notes after the results.", "values": {"band_gap_eV": 4.01, "gap_type": "direct", "least_direct_gap_eV": 4.01, "sizes_of_the_largest_moments_within_atomic_spheres_μB": {"V": 2.59}}, "structure": {"cell": {"a": 7.667, "c": 20.638}, "sites": [["Na", "6c", 0, 0, 0.3374], ["V", "9d", 0.5, 0, 0.5], ["Br", "6c", 0, 0, 0.0944], ["Br", "18h", 0.1618, 0.8382, 0.2393]], "relaxed_in": "r²SCAN+U+rVV10 (U = 1 eV on V)", "starting_structure": "a calculated one, made by putting other elements into a structure from the Materials Project or the Crystallography Open Database and relaxing it with the learned potential PET-OMat"}, "ground_state": {"method": "r²SCAN+U+rVV10", "program": "dft", "energy_above_hull_meV_per_atom": 31, "band_gap_eV": 2.99, "magnetic_order": "antiferromagnetic"}, "notes_on_the_results": {"notes": ["The remaining notes are on the crystal's structure and ground state.", "In its magnetic order, a distortion strains the crystal by up to 0.2% and shifts atoms by up to 0.02 Å, which is averaged out in the structure that is given."]}, "run_times": {"this_property": ["HSE06 single point with band energies (26 atoms, 12 k-points, bands at 7 k-points, spin-polarised): 2.6 min on 32 vCPUs (Intel Xeon)."]}}